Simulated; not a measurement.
{"formula": "Ba4SrHf5O15", "space_group": "R-3m", "property": "phonon spectrum", "method": {"name": "harmonic phonons by finite displacements in r²SCAN", "program": "Our DFT code for the forces and phonopy 4.13 for the interpolation, with our own scripts for the force constants and sums", "known_error": "In our tests of r²SCAN, 11 of 136 crystals with a measured structure had an imaginary mode, and in 7 crystals whose lowest mode was at 20i to 73i cm⁻¹, VASP's lay within 9 cm⁻¹ of it."}, "notes": ["The force constants are from frozen waves at 4 distinct wavevectors, on a superlattice that is at least 11 Å across.", "The LO–TO splitting is from Born charges and ε∞ found by perturbation theory in our DFT code with r²SCAN.", "The zone's boundary is listed only where a wave doubles the cell.", "The dispersion's lines are in the reciprocal axes of the conventional cell, and run from Γ up to the wave that doubles the primitive cell. A point with * is interpolated, which is least sure for the lowest branches, and can make a real mode imaginary. At ζ = 0 the longitudinal modes have their shift for that direction.", "A negative frequency is an imaginary one.", "Wavevectors q are in the reciprocal axes of the conventional cell.", "The values leave out spin–orbit coupling.", "The remaining notes are on the crystal's structure and ground state.", "The gap in r²SCAN is typically 20 to 30% too narrow, by our tests."], "caution": "Some of these results are doubtful; see the notes after them.", "structure": {"cell": {"a": 5.892, "c": 36.061}, "sites": [["Ba", "6c", 0, 0, 0.1999], ["Ba", "6c", 0, 0, 0.3996], ["Sr", "3a", 0, 0, 0], ["Hf", "3b", 0, 0, 0.5], ["Hf", "6c", 0, 0, 0.0995], ["Hf", "6c", 0, 0, 0.3003], ["O", "9e", 0.5, 0, 0], ["O", "18h", 0.1654, 0.8346, 0.9341], ["O", "18h", 0.1666, 0.8334, 0.1332]], "relaxed_in": "r²SCAN", "starting_structure": "a calculated one from the Materials Project"}, "values": {"has_imaginary_modes": true, "most_imaginary_frequency_cm-1": -90, "most_imaginary_at": "q = (0, 0, 3/2)", "highest_frequency_cm-1": 829, "optical_frequencies_at_gamma_cm-1": [-84, -4, -4, 57, 57, 73, 73, 73, 86, 86, 87, 87, 96, 98, 99, 100, 105, 105, 109, 110, 110, 132, 132, 134, 134, 151, 154, 170, 186, 195, 196, 196, 208, 208, 209, 209, 212, 218, 219, 219, 219, 221, 221, 223, 223, 297, 297, 301, 301, 373, 373, 375, 375, 385, 390, 402, 409, 528, 528, 532, 549, 549, 557, 557, 576, 576, 587, 587, 749, 752, 813, 825], "frequencies_at_zone_boundary_cm-1": {"q = (0, 0, 3/2)": [-90, -62, -62, 39, 39, 46, 46, 60, 60, 79, 80, 82, 91, 91, 91, 101, 101, 102, 114, 114, 116, 116, 116, 118, 118, 127, 127, 136, 136, 149, 197, 198, 200, 204, 204, 206, 206, 208, 216, 216, 219, 219, 223, 223, 223, 234, 234, 245, 245, 346, 346, 348, 348, 379, 383, 383, 390, 394, 402, 408, 529, 529, 543, 543, 567, 567, 569, 569, 587, 587, 704, 719, 791, 791, 829], "q = (0, 1/2, 1)": [-21, 43, 59, 74, 80, 84, 86, 86, 87, 87, 88, 89, 89, 92, 99, 100, 107, 110, 111, 120, 128, 134, 134, 140, 141, 142, 164, 165, 168, 175, 177, 186, 186, 201, 206, 213, 214, 218, 224, 229, 232, 247, 261, 263, 265, 288, 289, 299, 303, 310, 310, 327, 329, 332, 334, 396, 408, 410, 413, 423, 502, 519, 533, 534, 541, 551, 552, 570, 572, 595, 748, 758, 777, 781, 800], "q = (1/2, 0, 1/2)": [22, 43, 60, 72, 81, 84, 85, 85, 88, 89, 89, 91, 91, 93, 93, 94, 95, 105, 124, 126, 130, 132, 137, 139, 143, 144, 163, 168, 175, 175, 176, 178, 178, 180, 201, 209, 217, 217, 224, 236, 247, 258, 262, 263, 265, 277, 277, 308, 310, 319, 320, 321, 322, 326, 329, 397, 409, 410, 418, 418, 512, 516, 520, 526, 547, 552, 561, 563, 582, 594, 747, 764, 768, 788, 798]}, "dispersion_cm-1": {"(ζ, 0, 0)": {"ζ = 0": [-84, -4, 0, 0, 0, 22, 57, 64, 73, 73, 73, 86, 87, 87, 90, 96, 98, 99, 100, 105, 105, 109, 110, 122, 132, 133, 133, 133, 151, 154, 170, 186, 195, 196, 208, 208, 209, 209, 212, 218, 219, 219, 219, 221, 221, 223, 223, 297, 297, 301, 301, 373, 373, 373, 375, 385, 390, 390, 402, 409, 528, 532, 549, 549, 552, 557, 576, 576, 586, 587, 697, 749, 752, 813, 825], "ζ = 3/4*": [-52, 35, 55, 61, 62, 70, 71, 73, 76, 90, 90, 91, 96, 96, 99, 99, 102, 107, 107, 114, 119, 120, 121, 126, 127, 134, 141, 144, 157, 175, 175, 184, 191, 194, 202, 211, 212, 216, 220, 224, 230, 231, 243, 245, 251, 253, 254, 260, 268, 316, 321, 337, 353, 368, 369, 391, 399, 403, 407, 415, 521, 522, 529, 540, 546, 557, 564, 576, 578, 592, 723, 741, 782, 792, 819], "ζ = 1*": [-88, -55, -55, 32, 32, 46, 46, 55, 65, 65, 81, 90, 90, 92, 100, 101, 101, 103, 110, 112, 112, 114, 114, 118, 121, 125, 125, 137, 137, 154, 185, 197, 201, 201, 207, 207, 207, 210, 215, 215, 220, 220, 222, 223, 223, 224, 224, 259, 259, 333, 333, 358, 358, 380, 382, 382, 388, 395, 401, 408, 529, 529, 544, 544, 564, 564, 572, 572, 587, 587, 700, 725, 779, 801, 828], "ζ = 3/2": [-21, 43, 59, 74, 80, 84, 86, 86, 87, 87, 88, 89, 89, 92, 99, 100, 107, 110, 111, 120, 128, 134, 134, 140, 141, 142, 164, 165, 168, 175, 177, 186, 186, 201, 206, 213, 214, 218, 224, 229, 232, 247, 261, 263, 265, 288, 289, 299, 303, 310, 310, 327, 329, 332, 334, 396, 408, 410, 413, 423, 502, 519, 533, 534, 541, 551, 552, 570, 572, 595, 748, 758, 777, 781, 800]}, "(ζ, ζ, 0)": {"ζ = 0": [-84, -4, 0, 0, 0, 22, 57, 64, 73, 73, 73, 86, 87, 87, 90, 96, 98, 99, 100, 105, 105, 109, 110, 122, 132, 133, 133, 133, 151, 154, 170, 186, 195, 196, 208, 208, 209, 209, 212, 218, 219, 219, 219, 221, 221, 223, 223, 297, 297, 301, 301, 373, 373, 373, 375, 385, 390, 390, 402, 409, 528, 532, 549, 549, 552, 557, 576, 576, 586, 587, 697, 749, 752, 813, 825], "ζ = 1/3*": [55, 56, 61, 80, 83, 84, 85, 86, 88, 89, 93, 94, 96, 97, 99, 104, 110, 112, 115, 116, 119, 125, 143, 154, 155, 158, 160, 166, 167, 173, 173, 178, 186, 189, 190, 209, 222, 237, 247, 257, 260, 264, 265, 268, 273, 288, 290, 292, 294, 299, 301, 314, 315, 327, 329, 399, 411, 412, 416, 418, 514, 516, 520, 536, 537, 556, 560, 571, 573, 577, 761, 770, 770, 781, 782], "ζ = 1/2": [-21, 43, 59, 74, 80, 84, 86, 86, 87, 87, 88, 89, 89, 92, 99, 100, 107, 110, 111, 120, 128, 134, 134, 140, 141, 142, 164, 165, 168, 175, 177, 186, 186, 201, 206, 213, 214, 218, 224, 229, 232, 247, 261, 263, 265, 288, 289, 299, 303, 310, 310, 327, 329, 332, 334, 396, 408, 410, 413, 423, 502, 519, 533, 534, 541, 551, 552, 570, 572, 595, 748, 758, 777, 781, 800]}, "(0, 0, ζ)": {"ζ = 0": [-84, -4, -4, 0, 0, 0, 57, 57, 73, 73, 84, 86, 86, 87, 87, 96, 98, 99, 100, 105, 105, 110, 110, 124, 132, 132, 133, 133, 151, 154, 170, 186, 196, 196, 208, 208, 209, 209, 212, 217, 219, 219, 219, 221, 221, 223, 223, 297, 297, 301, 301, 373, 373, 375, 375, 382, 385, 394, 402, 410, 528, 528, 549, 549, 557, 557, 576, 576, 587, 587, 694, 749, 753, 813, 825], "ζ = 3/4*": [-87, -46, -46, 25, 25, 42, 47, 47, 68, 68, 82, 89, 89, 93, 100, 101, 101, 105, 105, 110, 110, 112, 112, 122, 124, 126, 126, 137, 137, 159, 178, 193, 200, 200, 208, 208, 211, 211, 213, 213, 219, 219, 222, 222, 222, 222, 222, 269, 269, 326, 326, 363, 363, 380, 381, 381, 387, 395, 401, 409, 528, 528, 545, 545, 561, 561, 573, 573, 587, 587, 698, 731, 772, 806, 827], "ζ = 3/2": [-90, -62, -62, 39, 39, 46, 46, 60, 60, 79, 80, 82, 91, 91, 91, 101, 101, 102, 114, 114, 116, 116, 116, 118, 118, 127, 127, 136, 136, 149, 197, 198, 200, 204, 204, 206, 206, 208, 216, 216, 219, 219, 223, 223, 223, 234, 234, 245, 245, 346, 346, 348, 348, 379, 383, 383, 390, 394, 402, 408, 529, 529, 543, 543, 567, 567, 569, 569, 587, 587, 704, 719, 791, 791, 829]}}, "density_of_states": {"bin_width_cm-1": 50, "percent_of_modes": [2, 18, 15, 10, 12, 8, 6, 4, 5, 0, 7, 6, 0, 0, 2, 4, 1], "percent_imaginary": 0.8}, "mean_frequency_cm-1": null, "zero_point_energy_meV_per_atom": null, "vibrational_entropy_J_per_K_mol_atoms": null, "isochoric_heat_capacity_J_per_K_mol_atoms": null}, "ground_state": {"method": "r²SCAN", "program": "our DFT code", "energy_above_hull_meV_per_atom": 9, "magnetic_order": "none"}, "notes_on_the_results": {"notes": ["There are imaginary modes at 3 of the 4 wavevectors that were calculated. The lowest calculated mode is 90i cm⁻¹ at q = (0, 0, 3/2). It has 100% of its kinetic energy on O, and moves the atoms mostly perpendicular to c. O moves furthest. So the crystal would distort at 0 K, unless zero-point motion prevents it. Heat can make such a structure stable, which harmonic phonons can't show.", "The optical frequencies at Γ are without the shift of the longitudinal modes, which takes none above the highest.", "The sums over the modes don't count as values, since they need every mode to be real. With every imaginary mode, which is 0.8% of all, taken as a real one of the same size, the sums over the zone give a mean frequency of 278 cm⁻¹, a zero-point energy of 51.8 meV per atom, and at 298 K an entropy of 26.9 and a heat capacity of 20.8 J/(K·mol of atoms). The lowest gap in the spectrum runs from 423 to 502 cm⁻¹."]}, "run_times": {"this_property": ["Our DFT code, r²SCAN single point, 25 runs (25 atoms, 32 k-points): 22 to 43 s each on 4 vCPUs (AMD EPYC), summing to 15 min.", "Our DFT code, r²SCAN single point, 58 runs (50 atoms, 16 k-points): 14 to 31 s each on 16 vCPUs, summing to 22 min.", "Our DFT code, r²SCAN DFPT permittivity and Born charges with their ground state (25 atoms, 32 k-points, further k-points of its own for the field's response): 36 s on 16 vCPUs (AMD EPYC).", "phonopy, phonon spectrum and thermal properties from given force constants (25 atoms): 6 s on 4 vCPUs (AMD EPYC).", "phonopy, phonon density of states from given force constants (25 atoms): 3 s on 4 vCPUs (AMD EPYC).", "phonopy, phonon dispersion from given force constants (25 atoms): 2 s on 4 vCPUs (AMD EPYC).", "Together these used 7.1 vCPU-hours."]}}